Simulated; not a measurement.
{"layers_of": "NH2", "formula": "H2N", "series": "Only the coverage changes.", "face": "Al₃Ti(110)", "about": "Part of a network of reactions for the thermal atomic layer deposition of Al3Ti on itself. The slab was cut from the crystal at rev-vdW-DF2's lattice (a = 3.833, c = 8.610 Å), and is 8.1 Å thick, with its lowest 57% of atoms held and Al outermost. In rev-vdW-DF2 it had the lowest surface energy of 23 endings of 9 low-index faces that aren't polar, each in its smallest cell, at chemical potentials midway between those of the film's equilibria with its two neighbouring solids. In rev-vdW-DF2's tests of this slab with Cl, CO and an adatom, a finer k-mesh than the energies' moved an energy of adsorption by up to 0.03 eV (1.9%), a wider cell (where the site was the same) by 0.007 eV (0.5%), and more held layers by 0.07 eV (4.5%), where the percentages are of those energies' mean size.", "method": "Plane-wave PAW DFT in our DFT code. rev-vdW-DF2 made the structures and vibrations, from starts that learned potentials proposed, and r²SCAN+rVV10, optB88-vdW and RPBE are single points on those structures. optB88-vdW is close kin to rev-vdW-DF2, so their agreement shows little. RPBE has no dispersion, so it binds large fragments too weakly, to the slab and to each other. A star marks what is adsorbed. Energies are electronic, with no zero-point energy unless they say so. PET-MAD ran with D3 dispersion. The slab is Al66Ti18, with its lowest 48 atoms held, in a cell of 1.40 nm² by 25 Å, with a dipole correction. Its k-mesh is 2×2 shifted for structures and 3×3 shifted for energies, which are extrapolated from a Gaussian smearing of 0.2 eV. Each energy had a search for lower electronic states. rev-vdW-DF2's also tested for a magnet, and the other methods have spin only where it found one. Each layer is the lowest that was found with every copy whole and touching the slab, and with no atom of the slab over about 1.8 Å from its site. It has to repeat with the cell, so an order that doesn't fit is missed. Copies may not come within bonding distance, of about 1.25 single bonds, except by metal, Si or B atoms, or as bare P. Nothing here tests a layer against breaking up, or against a compound of the film.", "known_errors": ["Against 9 binding energies of H, O and small molecules on Ru, Rh and Ir, derived from measurements, the mean absolute error was 0.33 eV (29% of the mean size) in rev-vdW-DF2, 0.49 (43%) in r²SCAN+rVV10, 0.33 (29%) in optB88-vdW and 0.29 (25%) in RPBE. In rev-vdW-DF2, all of them were too strong. RPBE's error is mostly that of NH₃ and two alkanes, which it binds too weakly or not at all. In rev-vdW-DF2, 7 differences between them of over 0.2 eV (0.61 on average) were 25% off, and 100% had the right sign. So rev-vdW-DF2 missed our pass mark (0.2 eV and 25%, with differences under 50% off and 85% right in sign). Trends between faces are barely tested. No measured case had a halogen, a precursor or a large ligand, or was on Mo or a compound.", "Against the 7 densest layers seen in vacuum on Ru and Rh, the mean absolute error was 0.10 of a layer (17% of the mean size) in rev-vdW-DF2, 0.14 (23%) in r²SCAN+rVV10, 0.10 (17%) in optB88-vdW and 0.08 (14%) in RPBE. Ours end where one more molecule binds by under 30 kT, partly at assumed temperatures, and Cl's and Br's were 56% and 31% too dense in rev-vdW-DF2, though slow sticking may limit the measured ones. Against 2 measured falls of binding with coverage on Ru, the mean absolute error was 0.18 eV (41% of the mean size) in rev-vdW-DF2, 0.15 (34%) in r²SCAN+rVV10, 0.18 (40%) in optB88-vdW and 0.07 (16%) in RPBE. So rev-vdW-DF2 met our pass mark (20% in the layers, and 0.2 eV and 50% in the falls). No measured case was of a large ligand, or on Mo or a compound.", "For 42 random fragments and faces, a search twice as long from another seed differed by 0.010 eV a copy on average over 216 counts (4% of their mean change with coverage), and 0.24 at worst, where no atom of the slab had moved by over 0.8 Å. Where one had, it was 0.037 eV a copy on average over 69 counts (11% of their mean change with coverage), and 0.23 at worst.", "In 54 random cases with no spin in the narrower cells, VASP's r²SCAN+rVV10 gave the changes in a copy's mean energy with coverage within 0.011 eV of this program's on average (2.4% of their mean size), and 0.05 eV at worst."], "search": "At each count the learned potential PET-MAD began 64 to 96 relaxations, of ordered and random arrangements and of changes to the lowest. Another learned potential also ranked the lowest, with short anneals. DFT relaxed up to 4 of each count, and a lower one may exist.", "reaction": "NH3(g) → NH2* + 0.5 H2(g)", "how_to_read": "A further copy's energy is the mean for those added since the row before. Structures have z from the clean slab's highest atom. Distances between copies leave out H. Only the last listed copy vibrates, with everything else still, and it needn't be a typical one.", "clean_face_in_rev-vdW-DF2": {"sides_Å": [[10.84, 0.0], [-2.71, 12.91]], "repeats_of_its_smallest_cell": 6, "work_function_eV": 4.3, "highest_atoms_Å": "Ti 2.71 0.00 -1.28; Ti 8.13 0.00 -1.28; Ti 5.42 4.30 -1.28; Ti 0.00 4.30 -1.28; Ti 2.71 8.61 -1.28; Ti 8.13 8.61 -1.28; Al 5.42 0.00 -1.10; Al 0.00 0.00 -1.10; Al 8.13 4.30 -1.10; Al 2.71 4.30 -1.10; Al 5.42 8.61 -1.10; Al 0.00 8.61 -1.10; Al 4.06 2.15 0.00; Al 9.49 2.15 0.00; Al 6.78 6.46 0.00; Al 1.36 6.46 0.00; Al 4.07 10.76 0.00; Al -1.36 10.76 0.00; Al 6.78 2.15 0.00; Al 1.35 2.15 0.00; Al -1.36 6.46 0.00; Al 4.07 6.46 0.00; Al 6.78 10.76 0.00; Al 1.36 10.76 0.00"}, "layers": [{"copies": 1, "per_nm²": 0.7, "each_further_copy_eV": {"rev-vdW-DF2": -1.06, "r²SCAN+rVV10": -1.14, "optB88-vdW": -1.12, "RPBE": -0.69, "range": "0.45 eV, 45% of their mean size (0.08 eV without RPBE)", "signs": "agree"}, "in_rev-vdW-DF2": {"copies_by_their_bonds": {"N to 2 Al": 1}, "bonds_to_the_slab_Å": {"N–Al": "1.98"}, "mean_bader_charge_e": -0.9, "work_function_eV": 3.96, "largest_move_of_a_slab_atom_Å": 0.1, "the_last_copy's_wavenumbers_cm-1": "121 342 432 561 773 784 1493 3308 3397", "structure_Å": "N 8.13 2.16 1.44; H 8.13 1.29 1.98; H 8.13 2.95 2.10"}}, {"copies": 4, "per_nm²": 2.9, "each_further_copy_eV": {"rev-vdW-DF2": -1.0, "r²SCAN+rVV10": -1.07, "optB88-vdW": -1.05, "RPBE": -0.62, "range": "0.45 eV, 48% of their mean size (0.07 eV without RPBE)", "signs": "agree"}, "mean_of_all_copies_eV": {"rev-vdW-DF2": -1.01, "r²SCAN+rVV10": -1.09, "optB88-vdW": -1.07, "RPBE": -0.64}, "in_rev-vdW-DF2": {"copies_by_their_bonds": {"N to 2 Al": 4}, "bonds_to_the_slab_Å": {"N–Al": "1.99"}, "to_the_nearest_other_copy_Å": "4.35", "mean_bader_charge_e": -0.92, "work_function_eV": 3.11, "largest_move_of_a_slab_atom_Å": 0.14, "the_last_copy's_wavenumbers_cm-1": "125 332 424 559 735 758 1489 3298 3392", "structure_Å": "N 5.42 10.78 1.46; H 5.42 11.68 1.95; H 5.42 10.03 2.16; N 0.00 10.79 1.45; H 0.00 11.68 1.95; H 0.00 10.04 2.16; N 0.00 6.43 1.45; H 0.00 5.53 1.95; H 0.00 7.18 2.16; N 5.42 6.43 1.45; H 5.42 5.53 1.95; H 5.42 7.18 2.16"}}, {"copies": 6, "per_nm²": 4.3, "each_further_copy_eV": {"rev-vdW-DF2": -0.72, "r²SCAN+rVV10": -0.72, "optB88-vdW": -0.78, "RPBE": -0.34, "range": "0.44 eV, 69% of their mean size (0.06 eV without RPBE)", "signs": "agree"}, "mean_of_all_copies_eV": {"rev-vdW-DF2": -0.91, "r²SCAN+rVV10": -0.97, "optB88-vdW": -0.97, "RPBE": -0.54}, "in_rev-vdW-DF2": {"copies_by_their_bonds": {"N to 2 Al": 6}, "bonds_to_the_slab_Å": {"N–Al": "1.99"}, "to_the_nearest_other_copy_Å": "5.08 to 5.09", "mean_bader_charge_e": -0.94, "work_function_eV": 2.65, "largest_move_of_a_slab_atom_Å": 0.08, "the_last_copy's_wavenumbers_cm-1": "115 323 417 551 736 753 1476 3286 3391", "structure_Å": "N 2.71 6.42 1.48; H 2.71 7.28 2.04; H 2.71 5.62 2.13; N 0.00 2.11 1.48; H 0.00 2.98 2.04; H 0.00 1.31 2.13; N 5.42 2.11 1.48; H 5.42 2.98 2.04; H 5.42 1.31 2.13; N 5.42 10.72 1.48; H 5.42 11.59 2.04; H 5.42 9.92 2.13; N 0.00 10.73 1.48; H 0.00 11.59 2.04; H 0.00 9.92 2.12; N 8.13 6.42 1.48; H 8.13 7.28 2.04; H 8.13 5.61 2.12"}}, {"copies": 8, "per_nm²": 5.7, "each_further_copy_eV": {"rev-vdW-DF2": -0.61, "r²SCAN+rVV10": -0.68, "optB88-vdW": -0.68, "RPBE": -0.12, "range": "0.56 eV, 107% of their mean size (0.07 eV without RPBE)", "signs": "agree"}, "mean_of_all_copies_eV": {"rev-vdW-DF2": -0.84, "r²SCAN+rVV10": -0.89, "optB88-vdW": -0.9, "RPBE": -0.43}, "in_rev-vdW-DF2": {"copies_by_their_bonds": {"N to 2 Al": 8}, "bonds_to_the_slab_Å": {"N–Al": "1.94 to 2.02"}, "to_the_nearest_other_copy_Å": "2.97 to 4.16", "work_function_eV": 2.45, "largest_move_of_a_slab_atom_Å": 0.2, "the_last_copy's_wavenumbers_cm-1": "123 344 434 561 693 728 1476 3282 3386", "structure_Å": "N 5.62 1.95 1.49; H 5.62 2.74 2.14; H 5.70 1.09 2.03; N -0.20 1.95 1.49; H -0.20 2.73 2.15; H -0.28 1.08 2.03; N 8.13 5.96 1.50; H 8.13 6.54 2.35; H 8.13 4.97 1.78; N 2.71 2.52 1.50; H 2.71 1.87 2.29; H 2.71 3.48 1.86; N 8.13 10.70 1.46; H 8.13 9.78 1.92; H 8.14 11.42 2.20; N 2.71 10.73 1.48; H 2.71 9.82 1.96; H 2.70 11.47 2.19; N 0.17 6.77 1.50; H 0.18 6.05 2.24; H 0.23 7.69 1.95; N 5.25 6.78 1.50; H 5.24 6.06 2.24; H 5.19 7.70 1.94"}}, {"copies": 12, "per_nm²": 8.6, "mean_of_all_copies_eV": {"rev-vdW-DF2": -0.79, "r²SCAN+rVV10": -0.83, "optB88-vdW": -0.87, "RPBE": -0.35}, "in_rev-vdW-DF2": {"copies_by_their_bonds": {"N to 2 Al": 10, "N to 1 Al": 2}, "bonds_to_the_slab_Å": {"N–Al": "1.86 to 2.04"}, "to_the_nearest_other_copy_Å": "2.88 to 2.98", "work_function_eV": 2.47, "largest_move_of_a_slab_atom_Å": 1.57, "the_last_copy_is_bonded": "N to 2 Al", "the_last_copy's_wavenumbers_cm-1": "160 404 423 535 743 776 1482 3256 3355", "structure_Å": "N 0.02 1.84 1.54; H 0.00 2.56 2.28; H 0.04 0.93 2.01; N 7.92 2.28 1.51; H 7.90 1.45 2.12; H 7.88 3.11 2.11; N 0.35 6.00 0.92; H 0.99 5.32 0.44; H 0.14 5.56 1.83; N 5.78 5.86 0.83; H 6.47 5.21 0.35; H 5.56 5.40 1.72; N 0.81 8.34 2.63; H 0.38 7.67 3.27; H 1.43 8.90 3.23; N 0.00 10.81 1.32; H 0.01 11.70 1.85; H 0.04 10.01 2.00; N 6.29 8.41 2.50; H 6.36 8.03 3.44; H 5.54 9.11 2.47; N 3.13 6.53 1.75; H 3.73 7.11 2.37; H 2.91 5.67 2.28; N 2.94 2.43 1.55; H 2.93 1.69 2.26; H 3.02 3.33 2.04; N 7.88 10.87 1.53; H 7.65 10.05 2.12; H 7.88 11.71 2.12; N 2.97 11.04 1.54; H 3.05 10.33 2.29; H 2.97 11.97 1.98; N 8.48 6.60 1.76; H 8.31 5.74 2.30; H 8.97 7.25 2.37"}}, {"copies": 14, "per_nm²": 10.0, "mean_of_all_copies_eV": {"rev-vdW-DF2": -0.76, "r²SCAN+rVV10": -0.79, "optB88-vdW": -0.85, "RPBE": -0.3}, "in_rev-vdW-DF2": {"copies_by_their_bonds": {"N to 2 Al": 11, "N to 1 Al": 3}, "bonds_to_the_slab_Å": {"N–Al": "1.86 to 2.01"}, "to_the_nearest_other_copy_Å": "2.85 to 3.05", "mean_bader_charge_e": -0.91, "work_function_eV": 2.44, "largest_move_of_a_slab_atom_Å": 1.58, "the_last_copy_is_bonded": "N to 2 Al", "the_last_copy's_wavenumbers_cm-1": "192 394 401 511 709 749 1489 3258 3359", "structure_Å": "N 0.07 1.46 1.55; H 0.00 2.00 2.41; H 0.30 0.49 1.79; N 5.45 2.02 1.48; H 5.41 2.83 2.11; H 5.64 1.19 2.07; N 8.28 2.78 1.47; H 8.14 2.36 2.40; H 8.48 3.78 1.59; N 0.29 5.88 0.88; H 0.96 5.21 0.40; H 0.08 5.43 1.79; N 5.70 5.91 0.86; H 6.37 5.24 0.39; H 5.49 5.49 1.78; N 0.75 8.39 2.55; H 1.07 8.05 3.46; H -0.26 8.53 2.63; N 0.11 11.02 1.27; H 0.12 11.98 1.65; H 0.28 10.35 2.04; N 4.23 12.57 2.68; H 4.95 13.16 3.09; H 3.86 11.96 3.41; N 6.32 8.43 2.52; H 6.40 8.03 3.46; H 5.62 9.17 2.54; N 3.04 6.63 1.82; H 3.61 7.28 2.38; H 2.88 5.81 2.43; N 2.65 2.81 1.51; H 2.63 2.29 2.40; H 2.75 3.81 1.71; N 7.88 10.83 1.48; H 7.67 9.98 2.04; H 7.80 11.63 2.13; N 3.10 10.47 1.12; H 3.64 9.65 0.77; H 2.77 10.21 2.06; N 8.41 6.50 1.79; H 8.17 5.64 2.31; H 8.94 7.09 2.45"}}, {"copies": 16, "per_nm²": 11.4, "mean_of_all_copies_eV": {"rev-vdW-DF2": -0.73, "r²SCAN+rVV10": -0.76, "optB88-vdW": -0.83, "RPBE": -0.25}, "in_rev-vdW-DF2": {"copies_by_their_bonds": {"N to 2 Al": 12, "N to 1 Al": 4}, "bonds_to_the_slab_Å": {"N–Al": "1.87 to 2.10"}, "to_the_nearest_other_copy_Å": "2.82 to 2.95", "mean_bader_charge_e": -0.9, "work_function_eV": 2.37, "largest_move_of_a_slab_atom_Å": 1.75, "the_last_copy_is_bonded": "N to 1 Al", "the_last_copy's_wavenumbers_cm-1": "193 253 339 456 579 659 1527 3341 3413", "structure_Å": "N 8.16 6.50 1.32; H 8.13 7.33 1.92; H 8.21 5.64 1.93; N 0.28 2.23 1.71; H 0.69 2.75 2.50; H 0.07 1.28 2.08; N 5.84 2.90 1.84; H 6.51 3.60 2.18; H 5.80 2.14 2.54; N 8.32 1.73 0.94; H 8.92 0.98 0.52; H 8.01 1.35 1.85; N 0.28 6.04 1.01; H 0.81 5.21 0.62; H 0.00 5.77 1.97; N 1.25 8.12 2.65; H 1.87 8.76 3.15; H 0.91 7.44 3.33; N -2.07 12.42 2.63; H -1.49 13.03 3.21; H -2.32 11.65 3.26; N 3.54 12.76 2.53; H 2.56 13.07 2.54; H 3.72 12.33 3.44; N 5.30 7.10 1.51; H 5.42 6.67 2.43; H 5.34 8.12 1.63; N 3.38 5.07 1.87; H 3.69 5.39 2.79; H 2.37 4.89 1.96; N 5.79 11.01 1.81; H 6.37 11.68 2.33; H 5.63 10.21 2.44; N 3.11 2.07 1.12; H 3.67 1.28 0.72; H 2.90 1.80 2.09; N 8.39 10.18 0.84; H 9.08 9.51 0.39; H 8.16 9.73 1.75; N 0.35 10.84 1.71; H 0.82 11.45 2.39; H 0.26 9.91 2.17; N 3.08 10.28 0.82; H 3.76 9.67 0.29; H 2.93 9.81 1.72; N 8.89 4.04 2.60; H 8.55 3.33 3.26; H 9.51 4.63 3.17"}}, {"copies": 18, "per_nm²": 12.9, "mean_of_all_copies_eV": {"rev-vdW-DF2": -0.7, "r²SCAN+rVV10": -0.73, "optB88-vdW": -0.79, "RPBE": -0.2}, "in_rev-vdW-DF2": {"copies_by_their_bonds": {"N to 2 Al": 12, "N to 1 Al": 6}, "bonds_to_the_slab_Å": {"N–Al": "1.89 to 2.01"}, "to_the_nearest_other_copy_Å": "2.87 to 2.92", "mean_bader_charge_e": -0.89, "work_function_eV": 2.58, "largest_move_of_a_slab_atom_Å": 1.46, "the_last_copy_is_bonded": "N to 2 Al", "the_last_copy's_wavenumbers_cm-1": "251 436 461 579 743 901 1522 3086 3357", "structure_Å": "N 3.45 4.01 2.56; H 3.79 3.58 3.43; H 2.45 4.17 2.69; N 6.27 8.37 2.58; H 6.59 7.92 3.44; H 5.28 8.59 2.73; N 3.30 12.52 2.60; H 3.93 13.02 3.24; H 2.90 11.78 3.18; N -2.12 12.52 2.60; H -1.49 13.02 3.23; H -2.52 11.78 3.18; N 8.87 4.00 2.56; H 9.20 3.58 3.43; H 7.86 4.17 2.69; N 0.84 8.37 2.57; H 1.15 7.92 3.44; H -0.14 8.60 2.72; N 3.02 10.21 0.88; H 3.68 9.51 0.45; H 2.70 9.79 1.77; N 8.38 1.61 0.82; H 9.06 0.93 0.38; H 8.19 1.24 1.77; N 5.71 5.91 0.88; H 6.36 5.19 0.46; H 5.42 5.54 1.80; N 0.29 5.91 0.88; H 0.94 5.19 0.46; H -0.01 5.54 1.80; N -2.40 10.21 0.88; H -1.74 9.51 0.45; H -2.72 9.79 1.77; N 2.96 1.61 0.83; H 3.64 0.93 0.38; H 2.77 1.24 1.77; N 0.26 2.33 1.68; H 0.77 2.90 2.37; H 0.09 1.40 2.13; N 3.09 6.79 1.69; H 3.60 7.50 2.23; H 3.14 5.92 2.27; N 0.43 11.18 1.67; H 0.96 11.95 2.10; H 0.49 10.38 2.32; N 5.85 11.18 1.67; H 6.38 11.94 2.11; H 5.91 10.37 2.32; N 5.68 2.33 1.68; H 6.19 2.90 2.37; H 5.51 1.40 2.13; N -2.33 6.78 1.69; H -1.82 7.50 2.23; H -2.28 5.92 2.27"}}, {"copies": 20, "per_nm²": 14.3, "mean_of_all_copies_eV": {"rev-vdW-DF2": -0.47, "r²SCAN+rVV10": -0.51, "optB88-vdW": -0.56, "RPBE": 0.06}, "in_rev-vdW-DF2": {"copies_by_their_bonds": {"N to 2 Al": 9, "N to 1 Al": 6, "N to 1 Al and 1 Ti": 3, "H to 1 Al; N to 2 Al and 1 Ti": 1, "N to 2 Al and 1 Ti": 1}, "bonds_to_the_slab_Å": {"H–Al": "2.01", "N–Al": "1.89 to 2.13", "N–Ti": "2.18 to 2.40"}, "to_the_nearest_other_copy_Å": "2.63 to 2.97", "work_function_eV": 2.29, "largest_move_of_a_slab_atom_Å": 1.67, "the_last_copy_is_bonded": "N to 2 Al", "the_last_copy's_wavenumbers_cm-1": "285 384 459 616 870 936 1482 2930 3236", "structure_Å": "N -1.91 12.06 2.52; H -2.87 12.00 2.86; H -1.34 11.72 3.30; N 3.12 3.52 2.35; H 2.20 3.93 2.53; H 3.54 3.29 3.25; N 6.24 7.89 2.44; H 5.28 7.88 2.80; H 6.85 7.76 3.26; N 6.03 5.00 1.00; H 6.81 4.44 1.36; H 5.27 4.91 1.69; N -2.18 9.40 0.90; H -1.38 8.92 1.34; H -2.94 9.33 1.59; N 0.29 13.50 1.00; H 1.09 12.95 1.33; H -0.48 13.36 1.66; N 3.32 12.76 2.69; H 3.83 12.54 3.55; H 2.33 12.63 2.92; N 9.29 4.11 2.73; H 9.93 3.84 3.48; H 8.35 4.00 3.13; N 0.40 8.17 2.52; H 0.91 8.67 3.26; H -0.07 7.41 3.02; N 5.41 2.23 1.38; H 5.62 3.04 1.97; H 5.60 1.40 2.00; N 8.49 6.55 1.46; H 8.77 7.36 2.02; H 8.70 5.72 2.07; N 0.28 10.75 1.41; H 0.56 11.38 2.17; H 0.17 9.82 1.87; N 3.10 7.01 2.10; H 3.25 7.77 2.77; H 3.13 6.13 2.64; N 5.83 11.52 2.13; H 6.06 12.30 2.76; H 5.88 10.65 2.69; N 3.55 5.20 0.04; H 2.61 5.55 -0.29; H 3.41 4.77 0.98; N 6.18 9.64 0.08; H 5.23 9.96 -0.24; H 6.07 9.18 1.00; N 0.32 2.04 1.69; H 0.99 2.51 2.31; H 0.24 1.08 2.08; N 3.13 10.32 1.17; H 3.62 9.49 0.77; H 2.86 10.08 2.13; N 8.25 1.86 1.09; H 8.76 1.01 0.73; H 7.94 1.61 2.04; N 0.40 5.86 0.91; H 0.95 5.06 0.51; H 0.06 5.51 1.82"}}, {"copies": 21, "per_nm²": 15.0, "mean_of_all_copies_eV": {"rev-vdW-DF2": -0.39, "r²SCAN+rVV10": -0.42, "optB88-vdW": -0.48, "RPBE": 0.16}, "in_rev-vdW-DF2": {"copies_by_their_bonds": {"N to 2 Al": 9, "N to 1 Al": 6, "N to 1 Al and 1 Ti": 3, "H to 1 Al; N to 2 Al and 1 Ti": 3}, "bonds_to_the_slab_Å": {"H–Al": "2.02", "N–Al": "1.89 to 2.09", "N–Ti": "2.23 to 2.40"}, "to_the_nearest_other_copy_Å": "2.65 to 2.88", "mean_bader_charge_e": -0.87, "work_function_eV": 2.23, "largest_move_of_a_slab_atom_Å": 1.7, "the_last_copy_is_bonded": "N to 2 Al", "the_last_copy's_wavenumbers_cm-1": "261 382 482 629 826 836 1477 3008 3267", "structure_Å": "N -1.91 12.19 2.46; H -2.85 12.18 2.83; H -1.29 11.99 3.26; N 3.51 3.55 2.49; H 2.57 3.61 2.87; H 4.12 3.32 3.29; N 6.22 7.86 2.52; H 5.28 7.88 2.91; H 6.86 7.73 3.31; N 5.98 4.96 0.99; H 6.78 4.39 1.27; H 5.22 4.79 1.67; N -2.16 9.32 0.97; H -1.36 8.85 1.41; H -2.94 9.23 1.64; N 0.51 13.57 1.00; H 1.31 13.08 1.42; H -0.27 13.45 1.66; N 3.27 12.71 2.66; H 3.80 13.28 3.33; H 2.83 11.99 3.24; N 8.81 4.18 2.76; H 7.81 4.24 2.98; H 9.26 3.80 3.60; N 0.51 8.37 2.65; H 1.05 8.89 3.35; H 0.04 7.63 3.19; N 5.62 2.19 1.34; H 5.90 2.89 2.04; H 5.58 1.29 1.88; N 8.40 6.57 1.40; H 8.66 7.38 1.97; H 8.56 5.75 2.04; N 0.25 10.82 1.39; H 0.54 11.53 2.07; H 0.20 9.91 1.92; N 0.38 2.83 2.17; H 0.62 3.58 2.82; H 0.42 1.94 2.68; N 3.12 7.03 2.16; H 3.30 7.76 2.85; H 3.15 6.13 2.65; N 5.86 11.35 2.14; H 6.04 12.08 2.83; H 5.88 10.45 2.64; N 3.50 5.26 0.06; H 2.55 5.59 -0.25; H 3.38 4.82 0.99; N 6.21 9.56 0.06; H 5.25 9.89 -0.26; H 6.08 9.12 0.99; N 0.74 1.00 0.08; H -0.22 1.30 -0.22; H 0.62 0.54 1.01; N 3.09 10.37 1.16; H 3.58 9.55 0.76; H 2.82 10.09 2.12; N 8.48 1.77 1.20; H 8.96 0.93 0.82; H 8.21 1.56 2.17; N 0.35 6.06 1.10; H 0.85 5.25 0.68; H 0.03 5.74 2.03"}}], "denser_layers": "With 22 copies PET-MAD's relaxations left no such layer: two copies came within bonding distance (45 starts); one of the slab's atoms left its site (18 starts); a copy broke up (1 start). DFT didn't try that count. So the last row is where the search ended, and a real layer may saturate before or after it.", "lower_structures": ["In rev-vdW-DF2, with 20 in the cell, a start in which one of the slab's atoms left its site ended 2.57 eV a cell lower, so that layer is at best metastable."], "whether_the_methods_agree_on_further_copies": {"margin_eV": 0.05, "on_each_member's_sign": {"agree": 4, "disagree": 0}, "on_each_pair's_order": {"agree": 5, "disagree": 0, "too_close_to_tell": 1}}, "doubts": ["Some of these results are doubtful; see the notes after them."], "notes_on_the_results": {"doubts": ["With 12, 14, 16, 18, 20, 21 in the cell, atoms of the slab move by up to 1.8 Å, which the listed structures don't show. So those energies include a lifting of atoms or a rebuilding of the face, which wasn't searched for itself. They can lie several eV a cell above the lowest, so no further copy's energy is listed between such a row and the next."]}, "run_times": ["a search for a fragment's layers with the learned potential PET-MAD (156 atoms): 10,229 s on 16 vCPUs (AMD EPYC).", "anneals by molecular dynamics, and relaxations with a learned potential, and not DFT, 10 runs (87 to 147 atoms): 29 to 80 s each on one shared H100.", "relaxations with a learned potential, and not DFT, 10 runs (87 to 147 atoms): 1 to 3 s each on one shared H100.", "rev-vdW-DF2 relaxation of a slab in our DFT code, 40 runs (84 to 147 atoms): 22 to 597 s each on 16 vCPUs (AMD EPYC).", "rev-vdW-DF2 single point on a slab in our DFT code, with a search for lower electronic states, 12 runs (84 to 147 atoms): 16 to 409 s each on 16 vCPUs (AMD EPYC, Intel Xeon).", "r²SCAN+rVV10 single point on a slab in our DFT code, with a search for lower electronic states, 11 runs (84 to 147 atoms): 87 to 225 s each on 16 vCPUs (AMD EPYC).", "optB88-vdW single point on a slab in our DFT code, with a search for lower electronic states, 11 runs (84 to 147 atoms): 23 to 81 s each on 16 vCPUs (AMD EPYC, Intel Xeon).", "RPBE single point on a slab in our DFT code, with a search for lower electronic states, 11 runs (84 to 147 atoms): 21 to 71 s each on 16 vCPUs (AMD EPYC, Intel Xeon).", "rev-vdW-DF2 force constants of an adsorbate by finite differences in our DFT code, 10 runs (87 to 147 atoms): 279 to 391 s each on 16 vCPUs (AMD EPYC)."]}